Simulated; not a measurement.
{"formula": "RbNaB2Cl8", "space_group": "R-3m", "property": "spin–orbit splittings at the band edges", "method": {"name": "r²SCAN with spin–orbit coupling", "program": "dft", "known_error": "In our tests on 11 semiconductors with no atom heavier than tellurium, r²SCAN's split-off energies were typically 5% under the measured ones (in Carrier and Wei, arXiv:cond-mat/0403409), while its gaps are usually too narrow, and its spin splittings have had only one test against measurement (Sakano et al., arXiv:1205.3005)."}, "notes": ["The bands, and so the gap, were made self-consistent with spin–orbit coupling, with no atom moved.", "The crystal has an inversion, which with time reversal keeps every level twofold, so no band's spins are split.", "Coordinates of k are in the reciprocal axes of the conventional cell.", "The remaining notes are on the crystal's structure and ground state.", "The gap of a halide in r²SCAN+rVV10 is typically 25 to 35% too narrow, by our tests."], "caution": "The crystal's structure or ground state is in some doubt; see the notes after the results.", "structure": {"cell": {"a": 6.45, "c": 23.567}, "sites": [["Rb", "3a", 0, 0, 0], ["Na", "3b", 0, 0, 0.5], ["B", "6c", 0, 0, 0.2301], ["Cl", "6c", 0, 0, 0.1524], ["Cl", "18h", 0.1564, 0.8436, 0.258]], "relaxed_in": "r²SCAN+rVV10", "starting_structure": "a calculated one, made by putting other elements into a structure from the Materials Project or the Crystallography Open Database and relaxing it with the learned potential PET-OMat"}, "values": {"r²SCAN_gap_without_the_coupling_eV": 5.98, "r²SCAN_gap_with_the_coupling_eV": 5.97, "valence_top_at": "near k = (0.13, 0, 0.5)", "conduction_bottom_at": "near k = (0, 0, 0.88)", "valence_spin_splitting_meV": 0, "valence_spin_splitting_coefficient_α_eV_Å": 0, "conduction_spin_splitting_meV": 0, "conduction_spin_splitting_coefficient_α_eV_Å": 0}, "ground_state": {"method": "r²SCAN+rVV10", "program": "dft", "energy_above_hull_meV_per_atom": 12, "magnetic_order": "none"}, "notes_on_the_results": {"notes": ["Without the coupling, neither edge is a threefold level that lies clear of the other bands, so no split-off energy is given.", "The remaining notes are on the crystal's structure and ground state.", "The crystal lies 12 meV per atom above another structure of this formula, one from Alexandria in space group R-3."]}, "run_times": {"this_property": ["r²SCAN single point, 2 runs (12 atoms): 11 s (196 k-points) and 15 s (36 k-points) on 4 vCPUs (Intel Xeon).", "r²SCAN single point with band energies, 2 runs (12 atoms, 36 k-points): 13 s (bands at 40 k-points) and 22 s (bands at 19 k-points) on 4 vCPUs (Intel Xeon).", "r²SCAN+SOC single point with band energies (12 atoms, 36 k-points, with a search for the band edges over many further k-points): 7 s on 16 vCPUs (AMD EPYC).", "Together these used 5.9 vCPU-minutes."]}}